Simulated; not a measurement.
{"formula": "C2H10Co2F4N2O6P2", "space_group": "C2/c", "property": "orbital make-up of the electronic states", "method": {"name": "r²SCAN+rVV10, with Löwdin's projections of the states", "program": "our DFT code", "known_error": "In our tests on 61 crystals, our DFT code and VASP agreed within 0.05 eV on a centre and 1 point on a share nine times in ten, but another choice of orbitals often changes a share by 10 to 60% of itself, and typically moves a centre by 0.1 eV, or by 0.3 for an early metal's d and 0.7 for a metal's p."}, "notes": ["Our DFT code projects the states on free atoms' orbitals, made orthogonal by Löwdin's method, and our own script averages over energy, so counts and shares are approximate.", "A shell's centre is the mean energy of the middle 80% of its filled states, over all its element's atoms, and its marks are the means around their 10% and 90% points. Its count includes its share of the bonds, so a formally empty shell has one too.", "What a shell has below the lowest energy that is counted, as in the 2s bands of N, O and F, is left out, so its count can be short.", "Energies are from the valence-band top, and states are counted down to −12 eV. A shell may have gaps between its marks, so its centre is a mean and needn't be a level. Weight in a distant band can pull a mark far out, and the centre too.", "The shares of the highest filled and the lowest empty state are means over any states that are degenerate with them. Those within 0.3 eV can differ, since a flatter band nearby can outweigh that state.", "The rest of the states lies in shells that aren't named, such as most elements' outer s, or in no orbital, as between the atoms. Most metals' empty p shells aren't projected on, so their neighbours' counts and shares take in part of that weight.", "The remaining notes are on the crystal's structure and ground state.", "Without a U, the gap in r²SCAN+rVV10 of a compound with moments on an open d shell can be several times too narrow.", "r²SCAN+rVV10 can choose the wrong magnetic order, or give one to a crystal that really has none."], "structure": {"cell": {"a": 5.573, "b": 16.751, "c": 11.592, "beta": 93.54}, "sites": [["N", "8f", 0.2498, 0.1471, 0.4379], ["H", "8f", -0.0048, 0.238, 0.4442], ["H", "8f", 0.0677, 0.363, 0.5646], ["H", "8f", 0.1678, 0.1229, 0.3634], ["H", "8f", 0.1904, 0.1153, 0.5076], ["H", "8f", 0.2477, 0.2377, 0.6315], ["Co", "8f", 0.215, 0.4695, 0.821], ["C", "8f", 0.1904, 0.2325, 0.4452], ["P", "8f", 0.1984, 0.0764, 0.9029], ["O", "8f", 0.0679, 0.0588, 0.6159], ["O", "8f", 0.1395, 0.4822, 0.1548], ["O", "8f", 0.2268, 0.4054, 0.9722], ["F", "4e", 0, 0.0868, 0.25], ["F", "4e", 0, 0.6166, 0.25], ["F", "8f", 0.2345, 0.1587, 0.8398]], "relaxed_in": "r²SCAN+rVV10", "starting_structure": "a measured one from the Crystallography Open Database"}, "values": {"filled_shells": {"N 2p": {"electrons_per_atom": 3.7, "centre_eV": -8.52, "lower_mark_eV": -9.9, "upper_mark_eV": -4.9}, "H 1s": {"electrons_per_atom": 0.5, "centre_eV": -7.53, "lower_mark_eV": -9.9, "upper_mark_eV": -4.7}, "Co 3d": {"electrons_per_atom": 7.2, "centre_eV": -2.0, "lower_mark_eV": -5.4, "upper_mark_eV": -0.1}, "C 2p": {"electrons_per_atom": 2.8, "centre_eV": -6.78, "lower_mark_eV": -9.8, "upper_mark_eV": -4.6}, "P 3p": {"electrons_per_atom": 1.0, "centre_eV": -7.19, "lower_mark_eV": -9.0, "upper_mark_eV": -4.1}, "O 2p": {"electrons_per_atom": 5.1, "centre_eV": -4.86, "lower_mark_eV": -8.3, "upper_mark_eV": -2.7}, "F 2p": {"electrons_per_atom": 5.6, "centre_eV": -5.84, "lower_mark_eV": -8.9, "upper_mark_eV": -3.6}}, "shares_within_0.3_eV_of_the_valence_band_top_percent": {"Co 3d": 91, "O 2p": 5, "F 2p": 3, "the rest": 1}, "shares_within_0.3_eV_of_the_conduction_band_bottom_percent": {"Co 3d": 95, "O 2p": 2, "F 2p": 1, "the rest": 1}, "shares_of_the_highest_filled_state_percent": {"Co 3d": 90, "O 2p": 7, "F 2p": 3}, "shares_of_the_lowest_empty_state_percent": {"Co 3d": 94, "O 2p": 3, "F 2p": 1, "P 3p": 1, "the rest": 1}}, "ground_state": {"method": "r²SCAN+rVV10", "program": "our DFT code", "energy_above_hull_meV_per_atom": 40, "magnetic_order": "antiferromagnetic"}, "run_times": {"this_property": ["Our DFT code, r²SCAN+rVV10 single point with density of states, with its SCF unconverged (112 atoms, 3×3×3 k-mesh, 210-point k-mesh for the density of states, spin-polarised): 15 min on 16 vCPUs (AMD EPYC).", "Our DFT code, r²SCAN+rVV10 single point with density of states (112 atoms, 3×3×3 k-mesh, 210-point k-mesh for the density of states, spin-polarised): 59 min on 32 vCPUs (Intel Xeon).", "Together these used 36 vCPU-hours."]}}